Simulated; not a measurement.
{"formula": "CsRb2IrBr6", "space_group": "Pmmn", "property": "relaxed structure and formation energy", "method": {"name": "r²SCAN+rVV10", "program": "dft"}, "notes": ["A learned potential took the relaxation's first steps, and DFT finished it. No distortion of lower symmetry was looked for, except any that an order of spins or orbitals brings, so the crystal may be unstable against one.", "The values with spin–orbit coupling rest on a further run, with no atom moved. All the others leave it out.", "The hull is built from a list of measured and predicted phases of these elements, in the same method. Most of those were relaxed by a learned potential and then loosely by DFT, which in a few left the potential's cell as it was.", "In our tests the cohesive energies of 22 transition metals missed by 0.4 eV per atom on average, and a compound carries its elements' errors in proportion.", "A label such as Br1 counts that element's sites, in the structure's order.", "The formation energy is relative to bcc Cs, bcc Rb, fcc Ir and solid Br₂.", "Our list of phases has no other structure of this formula, so none was compared.", "In our tests on compounds of Rh, Ir, Pd, Pt or Au with oxygen or a halogen, the gap in r²SCAN+rVV10 was typically 30 to 50% narrower than HSE06's, which may itself be too wide.", "With spin–orbit coupling a gap in r²SCAN+rVV10 is usually too narrow, so it needn't be nearer the real one than the gap without."], "structure": {"origin_choice": 2, "cell": {"a": 7.368, "b": 11.248, "c": 9.398}, "sites": [["Cs", "2a", 0.25, 0.25, 0.1679], ["Rb", "4e", 0.25, 0.0399, 0.6689], ["Ir", "2b", 0.25, 0.75, 0.3225], ["Br", "4e", 0.25, 0.5283, 0.3194], ["Br", "4f", 0.5106, 0.25, 0.8651], ["Br", "4f", 0.5154, 0.25, 0.484]], "relaxed_in": "r²SCAN+rVV10", "before_relaxation": {"source": "a calculated one from the Alexandria database", "space_group": "Pmmn", "origin_choice": 2, "cell": {"a": 7.573, "b": 11.577, "c": 9.504}, "sites": [["Cs", "2a", 0.25, 0.25, 0.1708], ["Rb", "4e", 0.25, 0.0462, 0.6672], ["Ir", "2b", 0.25, 0.75, 0.319], ["Br", "4e", 0.25, 0.5322, 0.3163], ["Br", "4f", 0.5136, 0.25, 0.8673], ["Br", "4f", 0.5199, 0.25, 0.4879]]}}, "values": {"formation_energy_eV_per_atom": -1.313, "energy_above_hull_meV_per_atom": 69, "cohesive_energy_eV_per_atom": 3.21, "band_gap_eV": 2.01, "gap_is_direct": false, "least_direct_gap_eV": 2.03, "density_g_per_cm3": 4.16, "volume_Å3_per_atom": 38.94, "magnetic_order": "none", "formation_energy_with_spin_orbit_eV_per_atom": -1.312, "band_gap_with_spin_orbit_eV": 1.79, "least_direct_gap_with_spin_orbit_eV": 1.79, "dimensions_of_bonding": 3, "is_polar": false, "nearest_neighbours_Å": {"Ir–Br": 2.49, "Rb–Br": 3.37, "Cs–Br": 3.43}, "neighbours": {"Cs": "6 Br (2 at 3.43, 2 at 3.44 and 2 at 3.56 Å)", "Rb": "9 Br at 3.37 to 3.96 Å", "Ir": "6 Br (4 at 2.49 and 2 at 2.51 Å) [IrBr₆ octahedron]", "Br1": "1 Ir at 2.49 Å, 3 Rb (1 at 3.37 and 2 at 3.69 Å) and 1 Cs at 3.44 Å", "Br2": "1 Ir at 2.49 Å, 1 Cs at 3.43 Å and 2 Rb at 3.56 Å", "Br3": "1 Ir at 2.51 Å, 4 Rb (2 at 3.53 and 2 at 3.96 Å) and 1 Cs at 3.56 Å"}, "lowest_mixture_of_other_formulas": [{"formula": "Cs3Ir2Br9", "space_group": "P6_3/mmc", "share_of_atoms": 0.467, "formation_energy_eV_per_atom": -1.139, "structure_is_by_analogy": true}, {"formula": "Rb3IrBr6", "space_group": "Pnma", "share_of_atoms": 0.333, "formation_energy_eV_per_atom": -1.361, "structure_is_by_analogy": true}, {"formula": "RbBr", "space_group": "Pm-3m", "share_of_atoms": 0.2, "formation_energy_eV_per_atom": -1.985, "structure_is_from": "the Materials Project"}], "energy_above_that_mixture_meV_per_atom": 69}, "notes_on_the_results": {"notes": ["The RbBr in the mixture lies 3 meV per atom below its usual form, which is in space group Fm-3m (COD 9009737).", "No moments survive from a start with parallel spins.", "The band gap is indirect, from Γ to the zone-boundary point k = (0.5, 0, 0.5). The least direct gap lies at the zone-boundary point k = (0.5, 0, 0.5). Here k is in the reciprocal axes of the conventional cell."], "on_the_method": {"known_error": "On compounds with a large volume per atom in our tests, it missed measured formation enthalpies by 0.06 eV per atom and volumes by 1.7% on average. Its competing phases and elements may have used any of our builds. Put on one zero, their energies agreed within 0.13 meV per atom in nine of ten, but about one magnetic run in fifty ended in another state."}}, "run_times": {"relaxation_and_ground_state": ["The learned potential PET-MAD, first guess at the structure, which DFT may not use (20 atoms): 10 s on 4 vCPUs (Intel Xeon).", "r²SCAN+rVV10 single point, 2 runs (20 atoms, 12 k-points): 29 s and 37 s (spin-polarised) on 4 vCPUs (Intel Xeon).", "r²SCAN+rVV10 relaxation, 2 runs (20 atoms): 14 s (48 k-points, 2 steps) and 30 s (12 k-points, 6 steps) on 16 vCPUs (Intel Xeon).", "r²SCAN+rVV10 single point with band energies, 2 runs (20 atoms, 18 k-points): 10 s (bands at 8 k-points) and 24 s (bands at 47 k-points) on 16 vCPUs (Intel Xeon).", "r²SCAN+rVV10+SOC single point with band energies, 2 runs (20 atoms, 12 k-points): 27 s (bands at 11 k-points) and 36 s (with a search for the band edges over many further k-points) on 16 vCPUs (Intel Xeon).", "Together these used 43 vCPU-minutes."]}}